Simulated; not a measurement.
{"formula": "AgPbICl2", "space_group": "P2_1/m", "property": "relaxed structure and formation energy", "method": {"name": "r²SCAN+rVV10", "program": "dft", "known_error": "On layered crystals in our tests, it missed measured formation enthalpies by 0.08 eV per atom and volumes by 1.9% on average. Its competing phases and elements may have used any of our builds. Put on one zero, their energies agreed within 0.13 meV per atom in nine of ten, but about one magnetic run in fifty ended in another state."}, "notes": ["The values with spin–orbit coupling rest on a further run, with no atom moved. All the others leave it out. In our tests on four compounds of Pb, formation energies lay 0.12 eV per atom below measured enthalpies on average without the coupling, and 0.03 below with it.", "The hull is built from a list of measured and predicted phases of these elements, in the same method. Most of those were relaxed by a learned potential and then loosely by DFT, which in a few left the potential's cell as it was.", "In our tests the cohesive energies of 22 transition metals missed by 0.4 eV per atom on average, and a compound carries its elements' errors in proportion.", "Without spin–orbit coupling, which lowers free atoms of Tl, Pb, Bi and Po, the cohesive energy is too high.", "A label such as Cl1 counts that element's sites, in the structure's order.", "The formation energy is relative to fcc Ag, fcc Pb, solid I₂ and Cl₂ molecules.", "Our list of phases has no other structure of this formula, so none was compared.", "r²SCAN+rVV10 puts Cu's and Ag's filled d levels too high, so such a compound's gap is typically 1 to 2 eV too narrow, and can close.", "With spin–orbit coupling a gap in r²SCAN+rVV10 is usually too narrow, so it needn't be nearer the real one than the gap without."], "structure": {"cell": {"a": 7.699, "b": 4.31, "c": 8.818, "beta": 95.99}, "sites": [["Ag", "2e", 0.05, 0.25, 0.3985], ["Pb", "2e", 0.3436, 0.25, 0.8139], ["I", "2e", 0.7165, 0.25, 0.533], ["Cl", "2e", 0.3951, 0.25, 0.1259], ["Cl", "2e", 0.8875, 0.25, 0.1269]], "relaxed_in": "r²SCAN+rVV10", "before_relaxation": {"source": "a calculated one from the Alexandria database", "space_group": "P2_1/m", "cell": {"a": 8.278, "b": 4.341, "c": 9.393, "beta": 101.19}, "sites": [["Ag", "2e", 0.0451, 0.25, 0.4063], ["Pb", "2e", 0.3315, 0.25, 0.8251], ["I", "2e", 0.7304, 0.25, 0.5158], ["Cl", "2e", 0.4138, 0.25, 0.1246], ["Cl", "2e", 0.886, 0.25, 0.1348]]}}, "values": {"formation_energy_eV_per_atom": -0.933, "energy_above_hull_meV_per_atom": 53, "cohesive_energy_eV_per_atom": 3.0, "band_gap_eV": 2.3, "gap_is_direct": true, "least_direct_gap_eV": 2.3, "density_g_per_cm3": 5.85, "volume_Å3_per_atom": 29.1, "magnetic_order": "none", "formation_energy_with_spin_orbit_eV_per_atom": -0.869, "band_gap_with_spin_orbit_eV": 1.82, "least_direct_gap_with_spin_orbit_eV": 1.9, "dimensions_of_bonding": 2, "is_polar": false, "nearest_neighbours_Å": {"Ag–Cl": 2.58, "Pb–Cl": 2.74, "Ag–I": 2.83}, "neighbours": {"Ag": "1 Cl at 2.58 Å, 3 I (2 at 2.83 and 1 at 2.94 Å) and 2 Ag at 2.95 Å [AgClI₃ tetrahedron, angles 91 to 118°]", "Pb": "5 Cl (1 at 2.74, 2 at 2.88 and 2 at 2.96 Å) and 2 I at 3.73 Å [1 more I at 3.98 Å]", "I": "3 Ag (2 at 2.83 and 1 at 2.94 Å) and 2 Pb at 3.73 Å", "Cl1": "3 Pb (1 at 2.74 and 2 at 2.96 Å)", "Cl2": "1 Ag at 2.58 Å and 2 Pb at 2.88 Å"}, "lowest_mixture_of_other_formulas": [{"formula": "PbCl2", "space_group": "Pnma", "share_of_atoms": 0.6, "formation_energy_eV_per_atom": -1.464, "structure_is_from": "the Materials Project"}, {"formula": "AgI", "space_group": "P6_3mc", "share_of_atoms": 0.4, "formation_energy_eV_per_atom": -0.269, "structure_is_from": "the Materials Project"}], "energy_above_that_mixture_meV_per_atom": 53}, "notes_on_the_results": {"notes": ["DFT reaches this structure both by itself and after a learned potential has taken the relaxation's first steps. No distortion of lower symmetry was looked for, except any that an order of spins or orbitals brings, so the crystal may be unstable against one.", "Through its 3 I and 1 Cl, Ag shares edges with 2 Ag and 3 Pb, and corners with 2 Ag (Ag–I–Ag 99°) and 2 Pb. Through its 2 I and 5 Cl, Pb shares faces with 2 Pb, edges with 3 Ag and 2 Pb, and corners with 2 Ag.", "The strongest bonds, judged by their lengths, form layers, and the shortest contact between those is Cl–Cl at 3.67 Å.", "No moments survive from a start with parallel spins.", "The band gap is direct, at the zone-boundary point k = (0, 0, 0.5). The valence bands are as high at Γ, to within 0.01 eV. Here k is in the reciprocal axes of the conventional cell."]}, "run_times": {"relaxation_and_ground_state": ["The learned potential PET-MAD, first guess at the structure, which DFT may not use (10 atoms): 9 s on 4 vCPUs (Intel Xeon).", "r²SCAN+rVV10 single point, 3 runs (10 atoms): from 10 s (24 k-points) to 22 s (32 k-points, spin-polarised) on 4 vCPUs (Intel Xeon), summing to 52 s.", "r²SCAN+rVV10 relaxation, 2 runs (10 atoms): 9 s (140 k-points, 2 steps) and 17 s (36 k-points, 8 steps) on 16 vCPUs (Intel Xeon).", "r²SCAN+rVV10 relaxation, 2 runs (10 atoms, 24 k-points): 20 s (4 steps) and 25 s (6 steps) on 4 vCPUs (Intel Xeon).", "r²SCAN+rVV10 single point with band energies (10 atoms, 36 k-points, bands at 79 k-points): 15 s on 16 vCPUs (Intel Xeon).", "r²SCAN+rVV10 single point with band energies, 2 runs (10 atoms, 36 k-points): 18 s (bands at 10 k-points) and 20 s (bands at 20 k-points) on 4 vCPUs (Intel Xeon).", "r²SCAN+rVV10+SOC single point with band energies, 2 runs (10 atoms, 24 k-points): 10 s (bands at 13 k-points) and 21 s (with a search for the band edges over many further k-points) on 16 vCPUs (Intel Xeon).", "Together these used 29 vCPU-minutes."]}}